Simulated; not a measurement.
{"formula": "KBaNbS4", "space_group": "Pnma", "property": "effective masses", "method": {"name": "r²SCAN+rVV10 without spin–orbit coupling or phonons, as the bare bands' conductivity masses, averaged over each edge's carriers at 300 K", "program": "The DFT code and BoltzTraP2 26.3.1", "known_error": "In our tests against HSE06 with spin–orbit coupling, r²SCAN's mean masses were 8% off for the electrons of 12 semiconductors and 13% off for the holes of nine, which were mostly too light."}, "notes": ["A carrier's mass is the harmonic mean over directions.", "The distance to the next band is the least at one k-point, among the states within 0.1 eV of the edge.", "The remaining notes are on the crystal's structure and ground state.", "The gap in r²SCAN+rVV10 is typically 20 to 30% too narrow, by our tests."], "values": {"electron_mass_mₑ": 2.0, "electron_masses_by_direction_mₑ": {"along b": 0.94, "along c": 4.2, "along a": 5.3}, "electron_density_of_states_mass_mₑ": 3.1, "effective_density_of_conduction_states_at_300_K_per_cm3": 1.3e+20, "conduction_bottom_at": "Γ", "distance_to_the_next_conduction_band_eV": 0.0, "hole_mass_mₑ": 1.2, "hole_masses_by_direction_mₑ": {"along c": 0.77, "along b": 0.91, "along a": 4.8}, "hole_density_of_states_mass_mₑ": 1.4, "effective_density_of_valence_states_at_300_K_per_cm3": 4.1e+19, "valence_top_at": "Γ", "distance_to_the_next_valence_band_eV": 0.0}, "structure": {"cell": {"a": 9.184, "b": 6.949, "c": 12.521}, "sites": [["K", "4c", 0.136, 0.25, 0.0823], ["Ba", "4c", 0.4749, 0.25, 0.8253], ["Nb", "4c", 0.2326, 0.25, 0.4239], ["S", "4c", 0.305, 0.25, 0.5976], ["S", "4c", 0.4849, 0.25, 0.0875], ["S", "8d", 0.1732, 0.0109, 0.8426]], "relaxed_in": "r²SCAN+rVV10", "starting_structure": "a calculated one from the Materials Project"}, "ground_state": {"method": "r²SCAN+rVV10", "program": "dft", "energy_above_hull_meV_per_atom": 0, "magnetic_order": "none"}, "run_times": {"this_property": ["r²SCAN+rVV10 single point with band energies, 6 runs (28 atoms, 12 k-points): from 13 s (bands at 20 k-points) to 1.8 min (bands at 120 k-points) on 16 vCPUs, summing to 5.7 min.", "r²SCAN+rVV10 single point with band energies (28 atoms, 12 k-points, bands at 1 k-point): 22 s on 4 vCPUs (AMD EPYC).", "BoltzTraP2, band interpolation and Boltzmann transport (28 atoms, 14 bands, 412 irreducible k-points): 11 s on 4 vCPUs (AMD EPYC).", "Together these used 93 vCPU-minutes."]}}